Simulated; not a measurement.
{"formula": "CuMg(SeO3)2", "space_group": "C2/m", "property": "altermagnetism and spin splitting", "method": {"name": "r²SCAN+U (U = 3 eV on Cu)", "program": "dft", "known_error": "Its classing of a given order agreed with a second analysis for all 137 antiferromagnets in our tests, so it is as sure as the calculated order and structure."}, "notes": ["In the calculated order, spins are opposed in half of the Cu–Cu pairs at 4.91 Å and in all at 5.29 Å. The real crystal's pattern can be another.", "The remaining notes are on the crystal's structure and ground state.", "In our tests on ten oxides and oxychlorides of divalent Cu, the gap in r²SCAN with a U missed measured ones by 0.4 eV on average, and was from 1.0 too narrow to 0.4 too wide.", "r²SCAN+U can choose the wrong magnetic order, or give one to a crystal that really has none."], "structure": {"cell": {"a": 8.267, "b": 5.293, "c": 6.215, "beta": 93.52}, "sites": [["Cu", "2a", 0, 0, 0], ["Mg", "2c", 0, 0, 0.5], ["Se", "4i", 0.3449, 0, 0.7924], ["O", "4i", 0.2446, 0, 0.5573], ["O", "8j", 0.0215, 0.2484, 0.2314]], "relaxed_in": "r²SCAN+U (U = 3 eV on Cu)", "starting_structure": "a calculated one from the Open Quantum Materials Database"}, "values": {"is_altermagnet": false, "largest_spin_moment_within_a_sphere_μB": 0.68}, "ground_state": {"method": "r²SCAN+U", "program": "dft", "energy_above_hull_meV_per_atom": 41, "magnetic_order": "antiferromagnetic"}, "notes_on_the_results": {"notes": ["It isn't an altermagnet, since a translation takes one spin's atoms to the other's, which makes the two spins' bands the same at every k-point. None of the orders that were searched is one."]}}